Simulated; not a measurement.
{"formula": "Ag2GaBSe4", "space_group": "I-4", "property": "surface energy and band edges", "of": {"face": "(1 0 1)", "terminations": ["Se, with Ga at 0.29 Å beneath it as cut", "Ag, with Se at 0.84 Å and Ag at 1.27 Å beneath it as cut"]}, "method": {"name": "r²SCAN on a slab, with HSE06 for the band edges that are marked so", "program": "dft", "known_error": "In our tests on ten faces, ionisation energies were on average 0.4 eV off in HSE06 and 0.8 in r²SCAN, and up to 1.1 and 1.7 too low (MgO), and seven faces' affinities 0.3 and 0.4 eV off on average, and up to 0.9 and 1.2; the surface energy is untested."}, "notes": ["The cut breaks 8.7 Ag–Se (2.62 to 2.70 Å) and 2.9 Ga–Se (2.43 Å) bonds per nm², for the two new faces together.", "The slab's two sides differ, so its energy and stress are their means, and any pair of numbers is in the order of the terminations.", "The slab is bare and stoichiometric. A learned potential (PET-OMat) chose its cut and starting positions, from which r²SCAN relaxed it, with its middle held. A reconstruction may have been missed.", "The remaining notes are on the crystal's structure and ground state.", "r²SCAN puts Cu's and Ag's filled d levels too high, so such a compound's gap is typically 0.6 to 1.1 eV too narrow, and can close."], "caution": "Some of these results are doubtful; see the notes after them.", "structure": {"cell": {"a": 5.883, "c": 10.154}, "sites": [["Ag", "2a", 0, 0, 0], ["Ag", "2c", 0, 0.5, 0.25], ["Ga", "2b", 0, 0, 0.5], ["B", "2d", 0, 0.5, 0.75], ["Se", "8g", 0.1935, 0.2786, 0.6366]], "relaxed_in": "r²SCAN", "starting_structure": "a calculated one from the Alexandria database", "slab": {"atoms": 32, "thickness_A": 20.4, "surface_cell": {"a": 5.88, "b": 6.56, "gamma": 116.6}}}, "values": {"mean_surface_energy_J_per_m2": 0.39, "ionisation_energy_eV": [5.6, 5.22], "electron_affinity_eV": [4.27, 3.88], "ionisation_energy_hse06_eV": [5.98, 5.56], "electron_affinity_hse06_eV": [4.05, 3.63], "mean_tensile_surface_stress_averaged_over_directions_N_per_m": -0.2, "outer_atoms_move_out_from_slab_middle_A": [{"Se": -0.07}, {"Ag": -0.81}]}, "ground_state": {"method": "r²SCAN", "program": "dft", "energy_above_hull_meV_per_atom": 29, "magnetic_order": "none"}, "notes_on_the_results": {"notes": ["Relaxing forms new Ag–Ag bonds of 2.83 Å.", "It moves Ag atoms by up to 1.0 Å, so the values are of a face that has rearranged, and may no longer end as it was cut.", "Another cut of this face gives 0.28 J/m², as the mean of its two sides."]}, "run_times": {"this_property": ["The learned potential PET-OMat, first guess at the structure, which DFT may not use (8 atoms): 9 s on 4 vCPUs (AMD EPYC).", "The learned potential PET-OMat, screening and relaxations of candidate slabs, 3 runs (at most 128 atoms): from 83 s (1 face) to 5.7 min (14 faces) on 16 vCPUs (AMD EPYC), summing to 9.2 min.", "r²SCAN single point, 15 runs: from 23 s (48 atoms, 3 k-points, cell with vacuum) to 12 min (144 atoms, 20 k-points, cell with vacuum) on 16 vCPUs, summing to 28 min.", "r²SCAN single point, 8 runs: from 15 s (8 atoms, 96 k-points) to 45 s (16 atoms, 52 k-points) on 4 vCPUs, summing to 3.7 min.", "r²SCAN relaxation in a fixed cell, 7 runs (cell with vacuum): from 16 s (24 atoms, 9 k-points, 5 steps) to 2.5 min (72 atoms, 6 k-points, 6 steps) on 16 vCPUs (AMD EPYC), summing to 5.5 min.", "r²SCAN relaxation in a fixed cell (48 atoms, 6 k-points, cell with vacuum, 6 steps): 6 s on one H100 GPU.", "r²SCAN single point with band energies, 4 runs (cell with vacuum): from 60 s (32 atoms, 16 k-points, bands at 29 k-points) to 4.1 min (72 atoms, 8 k-points, bands at 22 k-points) on 16 vCPUs (AMD EPYC), summing to 8.0 min.", "r²SCAN single point with band energies, 2 runs (8 atoms, bands at 1 k-point): 8 s (4×4×4 k-mesh) and 9 s (5×5×5 k-mesh) on 4 vCPUs (AMD EPYC).", "HSE06 single point with band energies (8 atoms, 5×5×5 k-mesh, bands at 1 k-point): 50 s on 16 vCPUs (AMD EPYC).", "HSE06 single point, 4 runs (cell with vacuum): from 5.6 min (24 atoms, 6 k-points) to 24 min (48 atoms, 3 k-points) on 16 vCPUs (AMD EPYC), summing to 44 min.", "Together these used 26 vCPU-hours and 6 s of an H100.", "These runs were for 5 cuts of its faces together."]}}